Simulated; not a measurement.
{"formula": "C2H6F3NOSi", "space_group": "P2_1/c", "property": "refractive index and optical absorption", "method": {"name": "r²SCAN+rVV10 by independent particles, moved to HSE06's gap, without excitons, local fields, phonons or spin–orbit coupling", "program": "dft", "known_error": "In our tests on three crystals of molecules or rare-gas atoms the refractive index was 6 to 9% too high, partly because their relaxed cells are denser than the measured ones."}, "notes": ["The onsets rest on HSE06's gap, which is too narrow in such crystals, and leave out excitons, which lower a real edge and so take back much of that error, or reverse it. In our two tests, that gap lay 0.3 and 0.4 eV above the measured edge of absorption.", "The remaining notes are on the crystal's structure and ground state.", "In a crystal of molecules, the gap in r²SCAN+rVV10 was typically 35 to 45% narrower than by G₀W₀ in our tests."], "structure": {"cell": {"a": 5.676, "b": 9.552, "c": 10.354, "beta": 107.68}, "sites": [["N", "4e", 0.1753, 0.1389, 0.2731], ["H", "4e", 0.0302, 0.5392, 0.1164], ["H", "4e", 0.0161, 0.1939, 0.0693], ["H", "4e", 0.0069, 0.0135, 0.1101], ["H", "4e", 0.1975, 0.6328, 0.3465], ["H", "4e", 0.1974, 0.5649, 0.8417], ["H", "4e", 0.2913, 0.0634, 0.4715], ["Si", "4e", 0.4297, 0.2191, 0.8079], ["C", "4e", -0.0133, 0.12, 0.1428], ["C", "4e", 0.1567, 0.0379, 0.3749], ["O", "4e", 0.1507, 0.2161, 0.8252], ["F", "4e", 0.359, 0.6866, 0.0955], ["F", "4e", 0.4529, 0.2177, 0.6586], ["F", "4e", 0.4679, 0.5661, 0.6421]], "relaxed_in": "r²SCAN+rVV10", "starting_structure": "a measured one from the Crystallography Open Database"}, "values": {"refractive_index_at_long_wavelengths": 1.47, "electronic_permittivity": 2.15, "refractive_index_at_589_nm": 1.48, "refractive_index_at_589_nm_by_polarisation": {"at 24° from a": 1.45, "at 42° from c": 1.46, "along b": 1.52}, "birefringence_at_long_wavelengths": 0.063, "birefringence_at_589_nm": 0.066, "abbe_number": 83, "onset_of_direct_absorption_at_1_per_μm_eV": 7.62, "onset_above_band_gap_eV": 0.08, "onset_of_direct_absorption_at_10_per_μm_eV": 7.74, "direct_absorption_at_589_nm_per_μm": 0, "efficiency_of_an_ideal_solar_cell_0.5_μm_thick_by_direct_absorption_percent": 0.0}, "ground_state": {"method": "r²SCAN+rVV10", "program": "dft", "energy_above_hull_meV_per_atom": 318, "magnetic_order": "none"}, "notes_on_the_results": {"notes": ["Every transition is moved up by 1.33 eV, which makes the least direct gap 7.58 eV, as in HSE06. The band gap in HSE06 is 7.55 eV, and without phonons nothing is absorbed between the two.", "The transition across r²SCAN+rVV10's least direct gap, at Γ, is weak: its Kane energy 2|p|²/m is 0.08 eV, as a mean over polarisations. The first transition at that point whose mean Kane energy is 1 eV or more lies 2.15 eV higher.", "Some polarisation reaches 1 per μm at 7.61 eV, and at 7.77 eV all of them do, a spread of 0.16 eV. The first polarisation lies along b and the last at 14° from a, 90° apart.", "Up to 15 eV, the mean ε₂, smoothed by 0.1 eV, has peaks of 0.82 at 8.0 eV, 0.40 at 9.0 eV, 1.8 at 10.3 eV and 2.8 at 14.1 eV.", "The remaining notes are on the crystal's structure and ground state.", "Its volume ends 9% smaller than in the measured structure from which it began. The calculation leaves out thermal and zero-point expansion."]}, "run_times": {"this_property": ["HSE06 single point with band energies (56 atoms, 12 k-points, bands at 7 k-points): 47 s on 16 vCPUs (Intel Xeon).", "r²SCAN+rVV10 single point with independent-particle optics (56 atoms, 45 k-points, 240 bands, k·p interpolation between the k-points): 78 s on 16 vCPUs (Intel Xeon).", "r²SCAN+rVV10 single point with independent-particle optics (56 atoms, 45 k-points, 1 k-point for the optics, 96 empty bands): 42 s on 16 vCPUs (Intel Xeon).", "Together these used 45 vCPU-minutes."]}}